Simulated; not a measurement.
{"formula": "Na3Br2Cl", "space_group": "Immm", "property": "spin–orbit splittings at the band edges", "method": {"name": "r²SCAN with spin–orbit coupling", "program": "dft", "known_error": "In our tests on 11 semiconductors with no atom heavier than tellurium, r²SCAN's split-off energies were typically 5% under the measured ones (in Carrier and Wei, arXiv:cond-mat/0403409), while its gaps are usually too narrow, and its spin splittings have had only one test against measurement (Sakano et al., arXiv:1205.3005)."}, "notes": ["The bands, and so the gap, were made self-consistent with spin–orbit coupling, with no atom moved.", "The crystal has an inversion, which with time reversal keeps every level twofold, so no band's spins are split.", "The remaining notes are on the crystal's structure and ground state.", "The gap of a halide in r²SCAN+rVV10 is typically 25 to 35% too narrow, by our tests."], "caution": "Some of these results are doubtful; see the notes after them.", "values": {"r²SCAN_gap_without_the_coupling_eV": 5.2, "r²SCAN_gap_with_the_coupling_eV": 5.09, "valence_top_at": "Γ", "conduction_bottom_at": "Γ", "valence_spin_splitting_meV": 0, "valence_spin_splitting_coefficient_α_eV_Å": 0, "conduction_spin_splitting_meV": 0, "conduction_spin_splitting_coefficient_α_eV_Å": 0}, "structure": {"cell": {"a": 4.09, "b": 5.802, "c": 12.287}, "sites": [["Na", "2a", 0, 0, 0], ["Na", "4i", 0, 0, 0.3425], ["Br", "4j", 0.5, 0, 0.1678], ["Cl", "2d", 0.5, 0, 0.5]], "relaxed_in": "r²SCAN+rVV10", "starting_structure": "a calculated one from the Alexandria database"}, "ground_state": {"method": "r²SCAN+rVV10", "program": "dft", "energy_above_hull_meV_per_atom": 6, "magnetic_order": "none"}, "notes_on_the_results": {"notes": ["Without the coupling, the valence edge at Γ has three levels within 147 meV. With it, the second pair of levels there lies 113 meV lower than the first, and the third 507 meV lower. The closest fit to one threefold level has a split-off energy of 437 meV. That doesn't count as a value, since without the coupling another level lies only 275 meV beyond them, and may be among those pairs.", "Without the coupling, the conduction edge isn't a threefold level that lies clear of the other bands, so it gets no split-off energy."]}, "run_times": {"this_property": ["r²SCAN single point, 2 runs (6 atoms): 8 s (243 k-points) and 9 s (64 k-points) on 4 vCPUs (Intel Xeon).", "r²SCAN single point with band energies, 2 runs (6 atoms, 64 k-points): 9 s (bands at 4 k-points) and 10 s (bands at 91 k-points) on 4 vCPUs (Intel Xeon).", "r²SCAN+SOC single point with band energies (6 atoms, 64 k-points, with a search for the band edges over many further k-points): 4 s on 16 vCPUs (AMD EPYC).", "Together these used 3.5 vCPU-minutes."]}}